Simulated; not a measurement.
{"material": "amorphous La₀.₈Zr₀.₂O₁.₁₆N₀.₂₉ on 4H-SiC", "family": "amorphous insulators on GaN and silicon carbide", "design": {"channel": "4H-SiC", "host": "La", "guest": "Zr", "share": 0.2, "nitrogen": 0.2}, "what": "band alignment of amorphous La₀.₈Zr₀.₂O₁.₁₆N₀.₂₉ on 4H-SiC(0001)", "method": "The line-up is the mean of the stacks that pass their tests, in r²SCAN, and the insulator's edges are the median of 5 vibrating cells in dielectric-dependent PBE0. All were quenched with the learned potential PET-MAD. The channel's edges are HSE06's, with spin–orbit coupling. The code is our DFT code, but for the channel's lattice and spin–orbit shift and the permittivity, which are VASP's. The interfaces are abrupt, with no interlayer. A stack has a gap if r²SCAN gives it over 0.3 eV at its one k-point. The others are averaged in, and the barriers are unsound if they are the majority. VASP is version 6.6.1, in our patched build r9 for the channel, and its unpatched build for the permittivity. Stacks and cells of the glass are tested by their structures, with limits of our own, and those that fail are left out of the means. A stack fails if no chain of bonds leads through its insulator, if it holds a molecule of N₂, or if it partly crystallised. A cell of the glass fails for either of the last two reasons, and also counts as partly crystallised if neighbouring cations' bond-order vectors q₆ overlap by over 0.5 on average. One with a bond between two anions is also run in r²SCAN on 2×2×2 k-points, and fails unless it has a gap of at least 0.5 eV there. Any that fail several tests are counted under only one. The method's own check against measurements was made without these tests. Here fewer than three stacks passed, which is too few for a mean. The optical permittivity is from r²SCAN in VASP.", "check_against_measurements": {"summary": "Barriers for holes were compared with 18 photoemission values from three groups, mostly of simple oxides on GaN. A change of insulator within one group's values was 0.63 eV off, against 1.03 eV for predicting no change, but among the metal oxides alone it was hardly better than predicting no change. Barriers for electrons failed the same check (1.6 eV off, no better than no change), and oxynitrides, the interface's own dipole and the other properties are unchecked.", "properties": {"barrier for holes": {"bar": "missed, with an error in a change of 0.63 eV, where 0.5 was allowed and predicting no change gives 1.03", "least_change_taken_as_resolved": "0.65 eV"}}, "failed": {"barrier for electrons": "an error in a change of 1.63 eV, against a bar of 0.50 and 1.60 for predicting no change"}}, "known_limit": "Against 12 measured cases on GaN and SiC, ten of this method's conduction edges were within about 0.8 eV, as often high as low. MgO's was about 3 eV too low, and that of an oxide of Al and Ti 1.5 eV too high. So a change in the barrier for electrons between insulators was no better than predicting none.", "caveats": ["By our own rule, a cell is partly crystallised if its cations' strongest Bragg peak is over half a perfect crystal's. Glassy ones have 0.15 to 0.4 of it, and some lie between.", "The hybrid's gaps of these glasses can miss those of real films by about 2 eV either way. Silica's is 9.9 eV against a measured 8.9 (Afanas'ev and Stesmans, 2000), and MgO's barriers on GaN are 2.3 eV for holes and 0.1 for electrons, against a measured 1.2 and 2.8 (Supardan and colleagues, 2019)."], "percent_of_stacks_with_a_gap": null, "channel_gap_ev": 3.137, "values": {"electron_barrier_ev": null, "hole_barrier_ev": null, "insulator_gap_ev": 3.457, "density_g_cm3": 5.737, "optical_permittivity": 4.698}, "standard_errors_of_sampling": {"electron_barrier_ev": null, "hole_barrier_ev": null, "insulator_gap_ev": 0.157, "density_g_cm3": 0.016, "optical_permittivity": 0.019}, "tests_of_the_structures": {"stacks": {"calculated": 10, "passed": 2, "partly_crystallised": 8}, "cells_of_the_glass": {"calculated": 6, "passed": 5, "partly_crystallised": 1}}, "definitions": "The barrier for holes is the channel's valence edge less the insulator's, and that for electrons is the insulator's conduction edge less the channel's. By our own rule, the glass's valence edge passes over one filled level for every 20 anions, which in oxides usually puts it 0.2 to 0.7 eV under the highest, and with nitrogen can put it further. Its conduction edge passes over up to as many empty levels that are spread over fewer than ten atoms.", "notes_on_the_results": {"why_null": "Values of percent_of_stacks_with_a_gap, electron_barrier_ev and hole_barrier_ev that aren't known to be sound are left out."}, "run_times": ["r²SCAN and HSE06 on the channel's crystal in our DFT code (8 atoms): 8 s on 16 vCPUs (Intel Xeon).", "melt, quench and vibrations of the glass with PET-MAD, 6 runs (98 atoms): 1,315 to 2,232 s each on 4 vCPUs (AMD EPYC).", "r²SCAN relaxation of the glass in our DFT code, 6 runs (98 atoms): 118 to 573 s each on 16 vCPUs (AMD EPYC, Intel Xeon).", "levels of the glass in our DFT code, once with HSE06 and twice with dielectric-dependent PBE0, 6 runs (98 atoms): 279 to 689 s each on 16 vCPUs (AMD EPYC).", "melt and quench of the insulator on the channel with PET-MAD, 10 runs (265 atoms): 795 to 1,283 s each on 16 vCPUs (AMD EPYC, Intel Xeon).", "r²SCAN relaxation of the stack in our DFT code, 10 runs (361 atoms): 235 to 1,020 s each on 16 vCPUs (AMD EPYC, Intel Xeon)."]}